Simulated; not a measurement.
{"formula": "Y5Sc3As8", "space_group": "R-3m", "property": "relaxed structure and formation energy", "method": {"name": "r²SCAN", "program": "dft", "known_error": "On compounds other than oxides and halides in our tests, it missed measured formation enthalpies by 0.06 eV per atom and volumes by 1.6% on average. Its competing phases and elements may have used any of our builds. Put on one zero, their energies agreed within 0.13 meV per atom in nine of ten, but about one magnetic run in fifty ended in another state."}, "notes": ["A learned potential took the relaxation's first steps, and DFT finished it. No distortion of lower symmetry was looked for, except any that an order of spins or orbitals brings, so the crystal may be unstable against one.", "The hull is built from a list of measured and predicted phases of these elements, in the same method. Most of those were relaxed by a learned potential and then loosely by DFT, which in a few left the potential's cell as it was.", "In our tests the cohesive energies of 22 transition metals missed by 0.4 eV per atom on average, and a compound carries its elements' errors in proportion.", "The states at the Fermi level are averaged over about 0.1 eV.", "A label such as Y1 counts that element's sites, in the structure's order.", "Our list of phases has no other structure of this formula, so none was compared."], "structure": {"cell": {"a": 8.063, "c": 19.725}, "sites": [["Y", "3a", 0, 0, 0], ["Y", "3b", 0, 0, 0.5], ["Y", "9d", 0.5, 0, 0.5], ["Sc", "9e", 0.5, 0, 0], ["As", "6c", 0, 0, 0.2549], ["As", "18h", 0.1634, 0.8366, 0.5866]], "relaxed_in": "r²SCAN", "before_relaxation": {"source": "a calculated one from the Alexandria database", "space_group": "R-3m", "cell": {"a": 8.074, "c": 19.762}, "sites": [["Y", "3a", 0, 0, 0], ["Y", "3b", 0, 0, 0.5], ["Y", "9d", 0.5, 0, 0.5], ["Sc", "9e", 0.5, 0, 0], ["As", "6c", 0, 0, 0.2551], ["As", "18h", 0.1632, 0.8368, 0.5868]]}}, "values": {"formation_energy_eV_per_atom": -1.711, "energy_above_hull_meV_per_atom": 22, "cohesive_energy_eV_per_atom": 5.19, "band_gap_eV": 0.0, "states_at_fermi_level_per_eV_per_atom": 0.08, "unenhanced_sommerfeld_coefficient_mJ_per_K2_per_mol_of_atoms": 0.19, "density_g_per_cm3": 5.29, "volume_Å3_per_atom": 23.14, "magnetic_order": "none", "dimensions_of_bonding": 3, "is_polar": false, "nearest_neighbours_Å": {"Sc–As": 2.79, "Y–As": 2.85}, "neighbours": {"Y1": "6 As at 2.85 Å [YAs₆ octahedron]", "Y2": "6 As at 2.85 Å [YAs₆ octahedron]", "Y3": "6 As at 2.91 Å [YAs₆ octahedron]", "Sc": "6 As at 2.79 Å [ScAs₆ octahedron]", "As1": "3 Sc at 2.79 Å and 3 Y at 2.91 Å", "As2": "2 Sc at 2.79 Å and 4 Y (2 at 2.85 and 2 at 2.91 Å)"}, "lowest_mixture_of_other_formulas": [{"formula": "YAs", "space_group": "Fm-3m", "share_of_atoms": 0.625, "formation_energy_eV_per_atom": -1.816, "structure_is_from": "the Materials Project"}, {"formula": "ScAs", "space_group": "Fm-3m", "share_of_atoms": 0.375, "formation_energy_eV_per_atom": -1.593, "structure_is_from": "the Materials Project"}], "energy_above_that_mixture_meV_per_atom": 22}, "notes_on_the_results": {"notes": ["Through their 6 As, Y1 and Y2 each share edges with 6 Y and 6 Sc, and corners with 6 Y (Y–As–Y 177°). Through its 6 As, Y3 shares edges with 8 Y and 4 Sc, and corners with 6 Sc. Through its 6 As, Sc shares edges with 8 Y and 4 Sc, and corners with 6 Y.", "The formation energy is relative to hcp Y (ferromagnetic in r²SCAN, unlike the real metal; the moments lower that metal by about 40 meV per Y atom), hcp Sc (ferromagnetic in r²SCAN, unlike the real metal; the moments lower that metal by about 40 meV per Sc atom) and black As (not its usual form).", "No lower state came from starting with parallel spins.", "It has no gap, as the valence and conduction bands overlap, by at least 0.32 eV."]}, "run_times": {"relaxation_and_ground_state": ["The learned potential PET-MAD, first guess at the structure, which DFT may not use (16 atoms): 15 s on 4 vCPUs (AMD EPYC).", "r²SCAN single point, 3 runs (16 atoms): from 13 s (3×3×3 k-mesh, spin-polarised) to 23 s (6×6×6 k-mesh) on 4 vCPUs (AMD EPYC), summing to 49 s.", "r²SCAN single point, 2 runs (16 atoms, 108 k-points, spin-polarised, light settings): 7 to 8 s each on 16 vCPUs (AMD EPYC).", "r²SCAN relaxation, 2 runs (16 atoms): 7 s (4×4×4 k-mesh, 4 steps) and 9 s (5×5×5 k-mesh, 3 steps) on 16 vCPUs.", "r²SCAN single point with band energies, 4 runs (16 atoms, 5×5×5 k-mesh): from 12 s (bands at 47 k-points) to 25 s (bands at 249 k-points) on 16 vCPUs (AMD EPYC), summing to 64 s.", "Together these used 30 vCPU-minutes."]}}